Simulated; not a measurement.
{"formula": "ZnSb2O4", "space_group": "P4_2/mbc", "property": "point defect", "of": {"defect": "Te on Sb's site"}, "method": {"name": "HSE06 supercell at one k-point, with the atoms held where r²SCAN left them after a search in PBEsol, and corrected for its size", "program": "VASP 6.6.1, with our DFT code for the band gap and the permittivities, and pydefect 0.10.1 for the correction"}, "notes": ["Charges from +1 to −3 were calculated, in a supercell of 56 atoms whose images lie 10.4 Å apart. There, at one mean-value k-point, away from Γ, VASP relaxed 17 defect structures with PBEsol, and then, with r²SCAN, the best at each charge that the defect held. A relaxation stops, often at its first step in the second functional, once it is predicted to gain under 4 meV more in the first or 8 meV in the second, and that gain is counted. One that runs out of steps may have up to 50 meV left. The size correction (after Kumagai and Oba) uses a static permittivity of 10.3 to 11.8 by axis.", "Only the nearest neighbours are listed, so longer bonds may be left out.", "The remaining notes are on the crystal's structure and ground state.", "The gap in r²SCAN is typically 20 to 30% too narrow, by our tests."], "caution": "Some of these results are doubtful; see the notes after them.", "values": {"host_band_gap_eV": 3.63, "stable_charges": [1, -1, -3], "further_charges_may_be_stable": true, "transition_levels": [{"charges": "+1/-1", "above_valence_band_eV": 2.81, "below_conduction_band_eV": 0.82}, {"charges": "-1/-3", "above_valence_band_eV": 3.15, "below_conduction_band_eV": 0.48}]}, "structure": {"cell": {"a": 8.559, "c": 5.949}, "sites": [["Zn", "4d", 0, 0.5, 0.25], ["Sb", "8h", 0.1633, 0.1782, 0], ["O", "8g", 0.1806, 0.6806, 0.25], ["O", "8h", 0.138, 0.4043, 0]], "relaxed_in": "r²SCAN", "starting_structure": "a measured one from the Crystallography Open Database"}, "ground_state": {"method": "r²SCAN", "program": "our DFT code", "energy_above_hull_meV_per_atom": 0, "magnetic_order": "none"}, "notes_on_the_results": {"notes": ["VASP then ran HSE06 on five of the defect's structures and on the perfect cell, with the atoms held. Those are the states that were stable in r²SCAN or might become so, and the hybrid hasn't tested any other charge. The valence-band top is the perfect cell's highest level, moved by r²SCAN's step from its k-point to the true top, and the gap of 3.6 eV is HSE06's by our DFT code. These values leave out spin–orbit coupling, which hardly changes the ground state's gap.", "As the Fermi level rises through the gap, the defect's charge goes from +1 to −1, then −3. (+1/−1) lies 2.81 eV above the valence-band top and 0.82 eV below the conduction-band bottom. It takes more than one electron at once, but there the charge 0 lies 0.06 eV higher, so near that a negative U isn't shown. (−1/−3) lies 3.15 eV above the valence-band top and 0.48 eV below the conduction-band bottom. It takes more than one electron at once (negative U), and there the charge −2 lies 0.39 eV higher.", "Counting from the valence-band top, the study from r²SCAN's energies, in the same gap, has (+1/0) at 2.71 eV; (0/−1) at 2.72 eV; (−1/−3) at 3.07 eV.", "At a charge of +1, it has 3 O at 1.87 to 1.91 Å, where Sb had 3 O at 1.95 to 2.00 Å. At a charge of −1, it has 2 O at 1.93 to 2.00 Å, where Sb had 3 O at 1.95 to 2.00 Å (of which 1 O is now 2.81 Å away), and lies 0.4 Å off the site. At a charge of −3, it has 1 O at 2.16 Å, where Sb had 3 O at 1.95 to 2.00 Å (of which 2 O are now 3.06 to 3.58 Å away), and lies 1.5 Å off the site, and 3 O atoms have moved 0.6 to 0.8 Å off their sites.", "HSE06 often makes so wide a gap too narrow, by a few tenths of an eV or, in the widest, by over 2 eV, so levels may lie further from one edge or both than is given, and one just inside the true gap may be missed.", "The remaining notes are on the crystal's structure and ground state.", "Learned potentials relaxed some other structures of this formula and put them higher, and DFT didn't calculate them, so one may still be lower."], "on_the_method": {"known_error": "Twenty donors' levels were 0.13 eV from measured ones on average, but the eight deeper than 0.1 eV were 0.3 off and the worst 1.2."}}, "run_times": {"this_property": ["Our DFT code, r²SCAN single point (28 atoms, 24 k-points): 15 s on 4 vCPUs (AMD EPYC).", "Our DFT code, HSE06 single point with band energies (28 atoms, 16 k-points, bands at 2 k-points): 1.8 min on 16 vCPUs (AMD EPYC).", "Our DFT code, r²SCAN single point with band energies (28 atoms, 54 k-points, bands at 4 k-points): 21 s on 4 vCPUs (AMD EPYC).", "Our DFT code, r²SCAN DFPT Γ-point phonons, permittivity and Born charges with their ground state (28 atoms, 24 k-points, further k-points of its own for the field's response): 74 s on 16 vCPUs (AMD EPYC).", "pydefect, finite-size charge corrections, 22 runs: 2 to 3 s each on 4 vCPUs (AMD EPYC), summing to 45 s.", "Its runs, timed or not, include those on the perfect crystal, and the semilocal search for the defect's structures."]}}